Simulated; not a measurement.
{"formula": "Cd2(AsO4)F", "space_group": "C2/c", "property": "orbital make-up of the electronic states", "method": {"name": "r²SCAN, with Löwdin's projections of the states", "program": "our DFT code", "known_error": "In our tests on 61 crystals, our DFT code and VASP agreed within 0.05 eV on a centre and 1 point on a share nine times in ten, but another choice of orbitals often changes a share by 10 to 60% of itself, and typically moves a centre by 0.1 eV, or by 0.3 for an early metal's d and 0.7 for a metal's p."}, "notes": ["Our DFT code projects the states on free atoms' orbitals, made orthogonal by Löwdin's method, and our own script averages over energy, so counts and shares are approximate.", "A shell's centre is the mean energy of the middle 80% of its filled states, over all its element's atoms, and its marks are the means around their 10% and 90% points. Its count includes its share of the bonds, so a formally empty shell has one too.", "What a shell has below the lowest energy that is counted, as in the 2s bands of N, O and F, is left out, so its count can be short.", "In our tests against measurement (in arXiv:1505.05245 and arXiv:2007.11150), r²SCAN put the d states of Zn and Cd 1.6 to 3.2 eV too high.", "Energies are from the valence-band top, and states are counted down to −12 eV, or −17 for Cd 4d and As 4s. A shell may have gaps between its marks, so its centre is a mean and needn't be a level. Weight in a distant band can pull a mark far out, and the centre too.", "The shares of the highest filled and the lowest empty state are means over any states that are degenerate with them. Those within 0.3 eV can differ, since a flatter band nearby can outweigh that state.", "The remaining notes are on the crystal's structure and ground state.", "The gap in r²SCAN is typically 20 to 30% too narrow, by our tests."], "caution": "Some of these results are doubtful; see the notes after them.", "values": {"filled_shells": {"Cd 4d": {"electrons_per_atom": 9.9, "centre_eV": -5.89, "lower_mark_eV": -6.6, "upper_mark_eV": -3.8}, "As 4s": {"electrons_per_atom": 0.5, "centre_eV": -8.35, "lower_mark_eV": -8.8, "upper_mark_eV": -5.4}, "As 4p": {"electrons_per_atom": 1.2, "centre_eV": -4.42, "lower_mark_eV": -6.5, "upper_mark_eV": -2.3}, "O 2p": {"electrons_per_atom": 5.1, "centre_eV": -2.31, "lower_mark_eV": -6.2, "upper_mark_eV": -0.5}, "F 2p": {"electrons_per_atom": 5.8, "centre_eV": -2.83, "lower_mark_eV": -5.2, "upper_mark_eV": -1.6}}, "shares_within_0.3_eV_of_the_valence_band_top_percent": {"O 2p": 86, "Cd 4d": 10, "F 2p": 2, "the rest": 2}, "shares_within_0.3_eV_of_the_conduction_band_bottom_percent": {"As 4s": 9, "O 2p": 6, "the rest": 84}, "shares_of_the_highest_filled_state_percent": {"O 2p": 85, "Cd 4d": 11, "F 2p": 3, "the rest": 1}, "shares_of_the_lowest_empty_state_percent": {"As 4s": 9, "O 2p": 3, "the rest": 87}}, "structure": {"cell": {"a": 14.292, "b": 6.872, "c": 10.762, "beta": 120.62}, "sites": [["Cd", "8f", 0.0513, 0.2413, 0.4893], ["Cd", "8f", 0.153, 0.395, 0.8478], ["As", "8f", 0.1771, 0.0929, 0.3073], ["O", "8f", 0.0824, 0.0332, 0.1365], ["O", "8f", 0.1305, 0.2872, 0.3565], ["O", "8f", 0.1937, 0.0879, 0.9228], ["O", "8f", 0.2049, 0.3508, 0.6846], ["F", "8f", 0.0114, 0.4156, 0.8894]], "relaxed_in": "r²SCAN", "starting_structure": "a measured one from the Crystallography Open Database"}, "ground_state": {"method": "r²SCAN", "program": "our DFT code", "energy_above_hull_meV_per_atom": 0, "magnetic_order": "none"}, "notes_on_the_results": {"notes": ["The rest of the states lies in shells that aren't named, such as most elements' outer s, or in no orbital, as between the atoms. At the conduction-band bottom it is so large that the named shells are a poor description. Most metals' empty p shells aren't projected on, so their neighbours' counts and shares take in part of that weight."]}, "run_times": {"this_property": ["Our DFT code, r²SCAN single point with density of states (32 atoms, 5×5×5 k-mesh, 10×10×10 k-mesh for the density of states): 2.3 min on 16 vCPUs (AMD EPYC)."]}}